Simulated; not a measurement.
{"formula": "La6SnSb5", "space_group": "C2/m", "property": "relaxed structure and formation energy", "method": {"name": "r²SCAN+rVV10", "program": "our DFT code"}, "notes": ["A learned potential took the relaxation's first steps, and DFT finished it. No distortion of lower symmetry was looked for, except any that an order of spins or orbitals brings, so the crystal may be unstable against one.", "The values with spin–orbit coupling rest on a further run, with no atom moved. All the others leave it out. In our tests on six compounds, our DFT code and VASP differed by 0.01 eV per atom on average in the coupling's effect on the formation energy.", "The hull is built from a list of measured and predicted phases of these elements, in the same method. Most of those were relaxed by a learned potential and then loosely by DFT, which in a few left the potential's cell as it was.", "The states at the Fermi level are averaged over about 0.1 eV.", "A label such as La1 counts that element's sites, in the structure's order.", "The formation energy is relative to double hcp La, grey Sn and rhombohedral Sb.", "Our list of phases has no other structure of this formula, so none was compared."], "values": {"formation_energy_eV_per_atom": -1.368, "energy_above_hull_meV_per_atom": 55, "cohesive_energy_eV_per_atom": 4.94, "band_gap_eV": 0.0, "states_at_fermi_level_per_eV_per_atom": 0.53, "unenhanced_sommerfeld_coefficient_mJ_per_K2_per_mol_of_atoms": 1.24, "density_g_per_cm3": 6.2, "volume_Å3_per_atom": 34.84, "magnetic_order": "none", "formation_energy_with_spin_orbit_eV_per_atom": -1.379, "band_gap_with_spin_orbit_eV": 0.0, "states_at_fermi_level_with_spin_orbit_per_eV_per_atom": 0.44, "dimensions_of_bonding": 3, "is_polar": false, "nearest_neighbours_Å": {"La–Sb": 3.25, "La–Sn": 3.28}, "neighbours": {"La1": "5 Sb (1 at 3.25, 2 at 3.26 and 2 at 3.27 Å) and 1 Sn at 3.29 Å", "La2": "5 Sb at 3.25 to 3.28 Å and 1 Sn at 3.28 Å", "Sn": "6 La (4 at 3.28 and 2 at 3.29 Å) [octahedron]", "Sb1": "6 La (2 at 3.25 and 4 at 3.27 Å) [octahedron]", "Sb2": "6 La at 3.26 Å [octahedron]", "Sb3": "6 La (2 at 3.25, 2 at 3.27 and 2 at 3.28 Å) [octahedron]"}, "lowest_mixture_of_other_formulas": [{"formula": "LaSb", "space_group": "Fm-3m", "share_of_atoms": 0.833, "formation_energy_eV_per_atom": -1.52, "structure_is_from": "the Materials Project"}, {"formula": "LaSn", "space_group": "Cmcm", "share_of_atoms": 0.167, "formation_energy_eV_per_atom": -0.943, "structure_is_from": "the Materials Project"}], "energy_above_that_mixture_meV_per_atom": 55}, "structure": {"cell": {"a": 8.011, "b": 13.866, "c": 7.991, "beta": 109.6}, "sites": [["La", "4i", 0.2517, 0, 0.7491], ["La", "8j", 0.2491, 0.3323, 0.7501], ["Sn", "2a", 0, 0, 0], ["Sb", "2d", 0, 0.5, 0.5], ["Sb", "4g", 0, 0.3335, 0], ["Sb", "4h", 0, 0.1671, 0.5]], "relaxed_in": "r²SCAN+rVV10", "before_relaxation": {"source": "a calculated one from the Alexandria database", "space_group": "C2/m", "cell": {"a": 8.024, "b": 13.904, "c": 7.994, "beta": 109.57}, "sites": [["La", "4i", 0.2523, 0, 0.7487], ["La", "8j", 0.2486, 0.3319, 0.7498], ["Sn", "2a", 0, 0, 0], ["Sb", "2d", 0, 0.5, 0.5], ["Sb", "4g", 0, 0.3337, 0], ["Sb", "4h", 0, 0.1668, 0.5]]}}, "notes_on_the_results": {"notes": ["No lower state came from starting with parallel or opposed spins."], "on_the_method": {"known_error": "On compounds with a large volume per atom in our tests, it missed measured formation enthalpies by 0.06 eV per atom and volumes by 1.7% on average. Its competing phases and elements may have used any of our builds. Put on one zero, their energies agreed within 0.13 meV per atom in nine of ten, but about one magnetic run in fifty ended in another state."}}, "run_times": {"relaxation_and_ground_state": ["The learned potential PET-MAD, first guess at the structure, which DFT may not use (12 atoms): 10 s on 4 vCPUs (Intel Xeon).", "Our DFT code, r²SCAN+rVV10 single point (12 atoms, 3×3×3 k-mesh, spin-polarised): 76 s on 4 vCPUs (AMD EPYC).", "Our DFT code, r²SCAN+rVV10 single point, 12 runs: from 7 s (12 atoms, 96 k-points, light settings) to 24 s (24 atoms, 48 k-points, spin-polarised, light settings) on 16 vCPUs (AMD EPYC), summing to 2.9 min.", "Our DFT code, r²SCAN+rVV10 relaxation (12 atoms, 96 k-points, 5 steps): 41 s on 16 vCPUs (AMD EPYC).", "Our DFT code, r²SCAN+rVV10 single point with band energies (12 atoms, 5×5×5 k-mesh, bands at 186 k-points): 26 s on 16 vCPUs (AMD EPYC).", "Our DFT code, r²SCAN+rVV10 single point with density of states (12 atoms, 60 k-points, 480-point k-mesh for the density of states): 22 s on 16 vCPUs (AMD EPYC).", "Our DFT code, r²SCAN+rVV10+SOC single point with density of states (12 atoms, 60 k-points, 480-point k-mesh for the density of states): 77 s on 16 vCPUs (AMD EPYC).", "Together these used 97 vCPU-minutes."]}}